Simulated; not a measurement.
{"formula": "Zr3Ag2Al7", "space_group": "R-3m", "property": "plasma frequency and Fermi velocity", "method": {"name": "r²SCAN", "program": "The DFT code and BoltzTraP2 26.3.1", "known_error": "In our tests on 28 metals, its plasma frequencies missed the measured ones by 13% in the median and were mostly too high, most of all in the magnets Fe and FeSn, at 1.7 and 2.6 times the measured."}, "notes": ["BoltzTraP2 interpolated the bands from 290 irreducible k-points. The sums over the Fermi surface are at 300 K, without spin–orbit coupling. The plasma frequency is Drude's, unscreened. All electrons are taken to have one mean free path λ, which isn't calculated. Correlations that make electrons heavier are left out."], "structure": {"cell": {"a": 5.342, "c": 25.382}, "sites": [["Zr", "3a", 0, 0, 0], ["Zr", "6c", 0, 0, 0.1434], ["Ag", "6c", 0, 0, 0.3345], ["Al", "3b", 0, 0, 0.5], ["Al", "18h", 0.1635, 0.8365, 0.2482]], "relaxed_in": "r²SCAN", "starting_structure": "a calculated one from the Alexandria database"}, "values": {"plasma_frequency_eV": 2.94, "rms_fermi_velocity_1e5_m_per_s": 4.35, "resistivity_times_mean_free_path_1e-16_ohm_m2": 27.0, "lowest_plasma_frequency_eV": 2.75, "highest_plasma_frequency_eV": 3.03, "resistivity_times_mean_free_path_along_best_axis_1e-16_ohm_m2": 24.7, "resistivity_times_mean_free_path_along_worst_axis_1e-16_ohm_m2": 33.0}, "ground_state": {"method": "r²SCAN", "program": "dft", "energy_above_hull_meV_per_atom": 81, "magnetic_order": "none"}, "notes_on_the_results": {"notes": ["The plasma frequency is 3.03 eV in the ab plane and 2.75 along c, with a root mean square of 2.94. On their own k-mesh, these sums have 0.30 states per eV and atom at the Fermi level.", "The resistivity times λ is 24.7 × 10⁻¹⁶ Ω m² in the ab plane and 33.0 along c, with a harmonic mean of 27.0."]}, "run_times": {"this_property": ["r²SCAN single point with band energies (12 atoms, 256 k-points, bands at 48 k-points): 17 s on 4 vCPUs (Intel Xeon).", "r²SCAN single point with band energies, 4 runs (12 atoms, 256 k-points): from 8 s to 19 s (both of those: bands at 320 k-points) on 16 vCPUs, summing to 47 s.", "BoltzTraP2, band interpolation and Boltzmann transport, 3 runs (12 atoms): from 2 s (5 bands, 132 irreducible k-points) to 5 s (6 bands, 290 irreducible k-points) on 4 vCPUs (AMD EPYC), summing to 10 s.", "Together these used 14 vCPU-minutes."]}}